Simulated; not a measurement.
{"formula": "Ag2CuAsS4", "space_group": "I-4", "property": "refractive index and optical absorption", "method": {"name": "r²SCAN by independent particles, moved to HSE06's gap, without excitons, local fields, phonons or spin–orbit coupling", "program": "dft", "known_error": "In our tests on 54 crystals with direct gaps over 1.2 eV, it missed the refractive index measured below the gap by 3% on average, while Abbe numbers were about a quarter too high, and absorption near the edge was often only half the measured."}, "notes": ["The onsets share the error of HSE06's gap. In our tests on 80 compounds of Cu or Ag, HSE06 missed the measured gap by 0.35 eV on average, and was usually too narrow.", "The remaining notes are on the crystal's structure and ground state.", "r²SCAN puts Cu's and Ag's filled d levels too high, so such a compound's gap is typically 0.6 to 1.1 eV too narrow, and can close."], "caution": "Some of these results are doubtful; see the notes after them.", "structure": {"cell": {"a": 5.698, "c": 10.337}, "sites": [["Ag", "2a", 0, 0, 0], ["Ag", "2c", 0, 0.5, 0.25], ["Cu", "2b", 0, 0, 0.5], ["As", "2d", 0, 0.5, 0.75], ["S", "8g", 0.2044, 0.2574, 0.6251]], "relaxed_in": "r²SCAN", "starting_structure": "a calculated one from the Alexandria database"}, "values": {"refractive_index_at_long_wavelengths": 2.92, "electronic_permittivity": 8.55, "refractive_index_at_589_nm": 3.76, "refractive_index_at_589_nm_by_polarisation": {"across c": 3.72, "along c": 3.84}, "birefringence_at_long_wavelengths": 0.049, "birefringence_at_589_nm": 0.125, "abbe_number": null, "onset_of_direct_absorption_at_1_per_μm_eV": 1.35, "onset_above_band_gap_eV": 0.01, "onset_of_direct_absorption_at_10_per_μm_eV": 1.95, "direct_absorption_at_589_nm_per_μm": 17, "efficiency_of_an_ideal_solar_cell_0.5_μm_thick_by_direct_absorption_percent": 32.8}, "ground_state": {"method": "r²SCAN", "program": "dft", "energy_above_hull_meV_per_atom": 13, "magnetic_order": "none"}, "notes_on_the_results": {"notes": ["Every transition is moved up by 0.74 eV, which makes the least direct gap 1.34 eV, as in HSE06. That is also its band gap.", "The transition across r²SCAN's least direct gap, at Γ, is allowed: its Kane energy 2|p|²/m is 4.0 eV, as a mean over polarisations (3.8 across c and 4.3 along c). That is summed over the 3 transitions within about 0.03 eV of the lowest.", "The polarisations' onsets lie close together: their spread, from where one reaches 1 per μm to where all do, is 0.01 eV.", "Up to 8 eV, the mean ε₂, smoothed, has peaks of 9.8 at 2.3 eV and 9.3 at 4.3 eV.", "Light of 589 nm lies above the direct gap, so the index there is the real part of a complex one, which we haven't tested and which can change fast with the wavelength. The mean index doesn't rise from 656 nm to 486, where it is 3.51 and 2.17, so it has no Abbe number.", "Sunlight (AM1.5G) offers 35.0 mA/cm² above the band gap of 1.34 eV, of which a film 500 nm thick on a mirror, with no reflection at its front, absorbs 34.2. With only the radiative loss of a perfect absorber with that gap, a film's efficiency would be 32.8%. That is as uncertain as the absorption near the edge.", "The shift exceeds the gap that it corrects, so the strength of the absorption near the edge is uncertain. Local fields, which are strong in a molecule or a molecular ion, would lower the index most along its bonds, and can halve the birefringence."]}, "run_times": {"this_property": ["HSE06 single point with band energies (8 atoms, 5×5×5 k-mesh, bands at 3 k-points): 52 s on 16 vCPUs (AMD EPYC).", "r²SCAN single point with independent-particle optics, 2 runs (8 atoms, 6×6×6 k-mesh): 24 s (1 k-point for the optics, 12 empty bands) and 2.7 min (33 empty bands) on 4 vCPUs (Intel Xeon).", "Together these used 26 vCPU-minutes."]}}